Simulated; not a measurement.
{"formula": "LiIn", "space_group": "Fd-3m", "property": "relaxed structure and ground state", "method": {"name": "r²SCAN", "program": "VASP 6.6.1", "in_general": "The crystal is relaxed with density functional theory in VASP, a plane-wave PAW code, using r²SCAN, a meta-GGA functional, with spin. DFT starts from a learned potential's guess (PET-MAD or PET-OMat) where that lies near the starting structure, and from the starting structure too where the guess goes far. A few collinear magnetic orders are tried wherever a moment survives, and the relaxation keeps the starting symmetry unless such an order lowers it. All this is at 0 K, for perfectly ordered crystals, without zero-point energy, spin–orbit coupling, a Hubbard U or long-range dispersion forces. VASP gives the energies, forces and stresses, and our own optimiser moves the atoms and the cell, with the stress corrected for the finite cutoff."}, "values": {"volume_Å3_per_atom": 19.92, "density_g_per_cm3": 5.07, "formation_energy_eV_per_atom": -0.359, "cohesive_energy_eV_per_atom": 2.35, "band_gap_eV": 0.0, "magnetic_order": "none"}, "structure": {"origin_choice": 2, "cell": {"a": 6.831}, "sites": [["Li", "8a", 0.125, 0.125, 0.125], ["In", "8b", 0.375, 0.375, 0.375]], "relaxed_in": "r²SCAN", "starting_structure": "a measured one from the Crystallography Open Database", "before_relaxation": {"space_group": "Fd-3m", "origin_choice": 2, "cell": {"a": 6.786}, "sites": [["Li", "8a", 0.125, 0.125, 0.125], ["In", "8b", 0.375, 0.375, 0.375]]}}, "measured": ["Measured at an unlisted temperature: a = 6.786 Å (Zeitschrift für Physikalische Chemie, Abteilung B: Chemie der Elementarprozesse, Aufbau der Materie 20, 245, 1933; COD 1539527). Cells that old were often given in kX units, and so may be 0.2% too short. The relaxed volume is 2.0% larger."], "notes_on_the_results": {"notes": ["Relaxed LiIn: space group Fd-3m, 4 atoms in the primitive cell, 19.92 Å³ per atom, 5.07 g/cm³", "Neighbours: Li has 10 In (4 at 2.96 and 6 at 3.42 Å) and 4 Li at 2.96 Å. In has 10 Li (4 at 2.96 and 6 at 3.42 Å) and 4 In at 2.96 Å.", "Formation energy: −0.359 eV per atom, from bcc Li (space group Im-3m) and tetragonal In (space group I4/mmm).", "Magnetism: no moments survive from a start with parallel spins.", "Band gap (r²SCAN): none, as the valence and conduction bands overlap, by at least 0.61 eV. The density of states at the Fermi level, averaged over about 0.1 eV, is 0.15 per eV per atom."]}, "run_times": {"this_calculation": ["VASP, r²SCAN single point (4 atoms, 4×4×4 k-mesh, spin-polarised, light settings): 38 s on 4 vCPUs (Intel Xeon).", "The learned potential PET-OMat, finite-difference Hessian to precondition DFT's relaxation, 2 runs (4 atoms): 9 s each on 4 vCPUs (AMD EPYC).", "VASP, r²SCAN relaxation, 2 runs (4 atoms, 3 steps): 2.1 min (6×6×6 k-mesh) and 5.1 min (11×11×11 k-mesh) on 4 vCPUs (Intel Xeon).", "VASP, r²SCAN single point with band energies (4 atoms, 8×8×8 k-mesh, bands at 263 k-points): 5.0 min on 4 vCPUs (Intel Xeon).", "Together these used 53 vCPU-minutes."]}}